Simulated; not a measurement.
{"formula": "Ga3SiCN3", "space_group": "Pm", "property": "lattice thermal conductivity", "of": {"temperature_K": 600}, "method": {"name": "the phonons' Boltzmann equation with three-phonon, four-phonon and isotope scattering, and wave-like tunnelling between branches, on forces from r²SCAN", "program": "The DFT code, phono3py 4.13 and FourPhonon 1.3, with our own scripts for the force constants", "known_error": "In our test of r²SCAN near 300 K on 44 crystals that are bonded in three dimensions, it lay typically 13% above single crystals' measured values and 50% above polycrystals', and one in ten was off by a factor of 2."}, "notes": ["The conductivity is a mean over directions, for the perfect lattice as it is at 0 K, whether or not that survives to this temperature.", "The force constants were fitted to the forces in 178 randomly displaced supercells, with Born charges found by perturbation theory with r²SCAN.", "The strongest bonds set the cubic forces' share, which says little of a loosely held atom.", "The carriers' medians are weighted by the heat that each mode carries, and that of the free path needn't be the product of the other two. These medians follow whichever modes still carry the heat, so more scattering can raise them.", "Branches are counted from the lowest at each wavevector.", "The phonons' mesh has 1,377 wavevectors, and a listed mode's share of the heat is that of all its equivalent wavevectors together. The modes nearest Γ also stand for the longer waves that the mesh misses, so their shares, and those of the lowest frequencies, depend on the mesh.", "The grains' walls are taken to scatter every phonon. The values by axis within one grain include tunnelling.", "The crystal is taken as perfectly ordered, and any mixing of its elements on one kind of site, as in a solid solution, would usually lower the conductivity, and greatly if their masses differ widely.", "An element's sites are numbered in the order in which the structure lists them.", "Wavevectors q are in the reciprocal axes of the conventional cell.", "The remaining notes are on the crystal's structure and ground state.", "The gap in r²SCAN is typically 20 to 30% too narrow, by our tests."], "structure": {"cell": {"a": 5.141, "b": 3.145, "c": 5.457, "beta": 90.33}, "sites": [["Ga", "1a", 0, 0, 0], ["Ga", "1a", 0.4956, 0, 0.6673], ["Ga", "1b", 0.4999, 0.5, 0.1746], ["Si", "1b", 0.9971, 0.5, 0.5007], ["C", "1a", 0.8829, 0, 0.6503], ["N", "1a", 0.3805, 0, 0.0061], ["N", "1b", 0.3446, 0.5, 0.5006], ["N", "1b", 0.8839, 0.5, 0.1908]], "relaxed_in": "r²SCAN", "starting_structure": "a calculated one from the Open Quantum Materials Database"}, "values": {"conductivity_W_per_m_K": 52, "conductivity_by_axis_W_per_m_K": {"a": 47, "b": 62, "c": 49}, "isotopically_pure_conductivity_W_per_m_K": 54, "conductivity_in_100_nm_grains_W_per_m_K": 19, "conductivity_by_axis_within_one_100_nm_grain_W_per_m_K": {"a": 15, "b": 26, "c": 17}, "frequency_below_which_heat_is_carried_in_100_nm_grains_cm-1": {"50%": 145, "90%": 305}, "percent_of_heat_by_the_lowest_three_branches_in_100_nm_grains": 63, "lattice_thermal_diffusivity_mm2_per_s": 16, "isochoric_heat_capacity_MJ_per_m3_K": 3.32, "heat_carriers": {"median_free_path_nm": 260, "median_speed_km_per_s": 4.5, "median_lifetime_ps": 49, "percent_of_heat_capacity_that_carries_half_the_heat": 0.58}, "frequency_below_which_heat_is_carried_cm-1": {"50%": 89, "90%": 205}, "percent_of_heat_by_frequency_cm-1": {"0 to 50": 17, "50 to 100": 41, "100 to 150": 22, "150 to 200": 10, "200 to 250": 5, "250 to 300": 2, "over 300": 4}, "percent_of_heat_by_branch": {"1": 30, "2": 28, "3": 27, "4": 2, "5": 2, "6": 3, "7 to 24": 8}, "modes_that_carry_the_most_heat": [{"branch": 3, "at": "q = (0, 1/17, 0)", "equivalent_wavevectors": 2, "frequency_cm-1": 53, "speed_km_per_s": 8.2, "lifetime_ps": 200, "percent_of_heat": 3.0}, {"branch": 3, "at": "q = (0, 0, 1/9)", "equivalent_wavevectors": 2, "frequency_cm-1": 57, "speed_km_per_s": 8.2, "lifetime_ps": 180, "percent_of_heat": 2.9}, {"branch": 3, "at": "q = (1/9, 1/17, 0)", "equivalent_wavevectors": 4, "frequency_cm-1": 77, "speed_km_per_s": 7.8, "lifetime_ps": 92, "percent_of_heat": 2.3}, {"branch": 3, "at": "q = (0, 1/17, 1/9)", "equivalent_wavevectors": 4, "frequency_cm-1": 76, "speed_km_per_s": 8.0, "lifetime_ps": 82, "percent_of_heat": 2.1}, {"branch": 2, "at": "q = (0, 1/17, 0)", "equivalent_wavevectors": 2, "frequency_cm-1": 31, "speed_km_per_s": 4.9, "lifetime_ps": 380, "percent_of_heat": 2.0}, {"branch": 1, "at": "q = (1/9, 0, 0)", "equivalent_wavevectors": 2, "frequency_cm-1": 32, "speed_km_per_s": 4.3, "lifetime_ps": 390, "percent_of_heat": 2.0}, {"branch": 2, "at": "q = (0, 1/17, 1/9)", "equivalent_wavevectors": 4, "frequency_cm-1": 46, "speed_km_per_s": 4.6, "lifetime_ps": 220, "percent_of_heat": 1.9}, {"branch": 1, "at": "q = (1/9, 1/17, 0)", "equivalent_wavevectors": 4, "frequency_cm-1": 45, "speed_km_per_s": 4.6, "lifetime_ps": 200, "percent_of_heat": 1.8}], "heat_capacity_weighted_anharmonic_linewidth_percent_of_frequency": 0.7, "cubic_forces_at_classical_thermal_displacements_percent_of_harmonic": 18, "four_phonon_percent_of_heat_carrying_phonons_scattering": 6, "tunnelling_percent_of_conductivity": 0}, "ground_state": {"method": "r²SCAN", "program": "dft", "energy_above_hull_meV_per_atom": 52, "magnetic_order": "none"}, "notes_on_the_results": {"notes": ["The conductivity would be 7% higher without four-phonon scattering, and 1% lower in the relaxation-time approximation.", "Our own correction for the longest sound waves, which phono3py's mesh samples poorly, gives 14% of the conductivity.", "By the fitted force constants, the lowest optical mode at Γ is 148 cm⁻¹, moving the atoms mostly along b, with 91% of its kinetic energy on Ga (47% on Ga2 and 44% on Ga1); and the lowest mode of the waves that double the cell, at q = (0, 0, 1/2), is 110 cm⁻¹, moving the atoms mostly along b, with 83% of its kinetic energy on Ga (47% on Ga3 and 30% on Ga1) and 13% on N. A mode can be low because its atoms are heavy, so these shares needn't show which atom is held most loosely.", "A separate calculation of its harmonic spectrum, by frozen waves, found no imaginary mode at its own wavevectors."]}, "run_times": {"this_property": ["Drawing of randomly displaced supercells: 2 s on 4 vCPUs (AMD EPYC).", "r²SCAN single point, 180 runs: from 6 s (24 atoms, 2×2×2 k-mesh) to 22 s (40 atoms, 12 k-points) on 4 vCPUs (AMD EPYC), summing to 37 min.", "r²SCAN single point, 2 runs (40 atoms, 3×3×3 k-mesh): 18 s each on 16 vCPUs (AMD EPYC).", "r²SCAN DFPT permittivity and Born charges with their ground state (8 atoms, 90 k-points, further k-points of its own for the field's response): 9 s on 16 vCPUs (AMD EPYC).", "phono3py and FourPhonon, phonon Boltzmann transport with three-phonon scattering and randomly sampled four-phonon processes, after a fit of force constants to given forces (8 atoms, 1,377 three-phonon q-points): 8.1 min on 16 vCPUs (Intel Xeon).", "Together these used 4.9 vCPU-hours."]}}